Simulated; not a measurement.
{"formula": "CaMg(HAsO4)2·2H2O", "space_group": "P-1", "property": "band gap", "method": {"name": "HSE06, without phonons or spin–orbit coupling, but for the values that name the coupling", "program": "dft"}, "notes": ["HSE06's band edges were sought on its k-mesh, at points where the ground state's bands lie at or near their edges, and where its own levels pointed to a narrower gap. So a place that symmetry doesn't fix is usually taken from those bands, and is only rough.", "Coordinates of k are in the reciprocal axes of the conventional cell."], "values": {"band_gap_eV": 6.16, "gap_type": "indirect", "valence_top_at": "near k = (−0.36, 0.38, 0.24)", "conduction_bottom_at": "Γ", "least_direct_gap_eV": 6.22, "least_direct_gap_at": "Γ", "band_gap_with_spin_orbit_eV": 6.16}, "structure": {"cell": {"a": 6.837, "b": 7.458, "c": 8.326, "alpha": 83.91, "beta": 82.8, "gamma": 82.06}, "sites": [["Ca", "2i", 0.133, 0.3924, 0.1701], ["Mg", "2i", 0.341, 0.6487, 0.4218], ["H", "2i", 0.149, 0.0995, 0.9435], ["H", "2i", 0.2166, 0.0117, 0.107], ["H", "2i", 0.2419, 0.9661, 0.6815], ["H", "2i", 0.2908, 0.0059, 0.3432], ["H", "2i", 0.4276, 0.718, 0.046], ["H", "2i", 0.499, 0.0828, 0.7333], ["As", "2i", 0.1642, 0.2701, 0.575], ["As", "2i", 0.3672, 0.6291, 0.8099], ["O", "2i", 0.0597, 0.6287, 0.3546], ["O", "2i", 0.135, 0.1157, 0.059], ["O", "2i", 0.162, 0.1864, 0.3975], ["O", "2i", 0.1805, 0.524, 0.9065], ["O", "2i", 0.2307, 0.0923, 0.7199], ["O", "2i", 0.3064, 0.7618, 0.6436], ["O", "2i", 0.3438, 0.405, 0.5663], ["O", "2i", 0.3622, 0.8955, 0.2921], ["O", "2i", 0.421, 0.516, 0.2112], ["O", "2i", 0.4258, 0.7825, 0.9368]], "relaxed_in": "r²SCAN+rVV10", "starting_structure": "a calculated one from the Open Quantum Materials Database"}, "ground_state": {"method": "r²SCAN+rVV10", "program": "dft", "energy_above_hull_meV_per_atom": 14, "band_gap_eV": 4.85, "magnetic_order": "none"}, "notes_on_the_results": {"notes": ["Spin–orbit coupling doesn't change the gap in r²SCAN on this structure, and so is taken not to change HSE06's."], "on_the_method": {"known_error": "In our tests on 19 crystals other than halides to which it gave over 6 eV, HSE06 missed the measured gap, mostly an edge of absorption, by 0.65 eV on average, and was usually too narrow."}}, "run_times": {"this_property": ["HSE06 single point with band energies (40 atoms, 18 k-points, bands at 7 k-points): 45 s on 16 vCPUs (Intel Xeon).", "r²SCAN single point, 2 runs (40 atoms): 14 s (24 k-points) and 23 s (108 k-points) on 16 vCPUs (Intel Xeon).", "r²SCAN single point with band energies, 2 runs (40 atoms, 24 k-points): 16 s (bands at 22 k-points) and 36 s (bands at 114 k-points) on 16 vCPUs (Intel Xeon).", "r²SCAN+SOC single point with band energies (40 atoms, 24 k-points, with a search for the band edges over many further k-points): 20 s on 16 vCPUs (Intel Xeon).", "Together these used 41 vCPU-minutes.", "Of these, the runs added for a study of the band edges with spin–orbit coupling (methods run: r²SCAN, r²SCAN+SOC) used 29 vCPU-minutes.", "A calculation may also rest on runs that weren't added for it."]}}